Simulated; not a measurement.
{"formula": "YNb2Fe2", "space_group": "I4/mmm", "property": "magnetocrystalline anisotropy and orbital moments", "method": {"name": "r²SCAN with spin–orbit coupling, in the projected form, by second variation, summed by tetrahedra", "program": "dft", "known_error": "On 20 ferromagnetic metals in our tests, given their measured structures and orders, it had the measured easy direction for 16 and the anisotropy constant within a factor of two for 10, but another order can reverse its sign. r²SCAN has no unique form for spins that can tilt. On 60 random magnets with small cells, in the DFT code but with smearing, older PAW data and coarser k-meshes, the spin–orbit part in its multicollinear form, which we trust less, differed from the projected form's by a median of 21%, and had the other sign for 6. In the projected form, second variation came within 10% of self-consistent runs for 56 of the 58 of those that had both."}, "notes": ["The anisotropy is for 0 K, and includes the dipolar energy. We haven't tested the orbital moments against measurements.", "The remaining notes are on the crystal's structure and ground state.", "r²SCAN puts the magnetic metals Cr, Fe and Co too low in energy beside many of their compounds, so one that has been made can seem unstable, most of all where that element is among its competing phases.", "r²SCAN can give a metal moments that are too large, or that the real one lacks, and can choose the wrong order."], "structure": {"cell": {"a": 4.256, "c": 9.992}, "sites": [["Y", "2a", 0, 0, 0], ["Nb", "4d", 0, 0.5, 0.25], ["Fe", "4e", 0, 0, 0.3864]], "relaxed_in": "r²SCAN", "starting_structure": "a calculated one from the Alexandria database"}, "values": {"anisotropy_constant_MJ_per_m3": 0.15, "anisotropy_energy_meV_per_magnetic_atom": 0.042, "easy_axis": "c", "direction_is_clear_of_the_k_point_error": true, "orbital_moments_μB": {"spins along c": {"Fe": 0.035}, "spins along a": {"Fe": 0.031}}}, "ground_state": {"method": "r²SCAN", "program": "dft", "energy_above_hull_meV_per_atom": 181, "magnetic_order": "antiferromagnetic"}, "notes_on_the_results": {"notes": ["In the calculated order, spins are opposed in all of the Fe–Fe pairs at 2.27 Å. The real crystal's pattern can be another.", "Spin–orbit coupling is added to the collinear state by second variation. In r²SCAN the spin moments within atomic spheres are Fe ±1.53 μB.", "The easy axis is c. Spins at right angles to it, along a, cost 0.042 meV per magnetic atom more, so K = 0.148 MJ/m³, to within about 0.018 from the k-points and how they are summed.", "In meV per magnetic atom, the energy along a less that along c is made of +0.051 from spin–orbit coupling in second variation with smearing, +0.004 from removing the smearing and −0.013 from the dipolar fields between the atoms (without a sample's shape). Half the change in each element's spin–orbit energy is Y −0.001, Nb +0.021, Fe +0.028. That splits what two elements cause together equally between them, and would add up to the first part if second order were exact.", "Orbital moments are means over a site's atoms, projected on orthogonalised (Löwdin) atomic orbitals, in second variation, and positive where parallel to the atom's spin.", "The dipolar part is summed over the spin density of the run without spin–orbit coupling. It leaves out each atom's field on itself, taking an atom to be all the points that lie nearest to it.", "In its projected form, r²SCAN sees the spin density only along the direction that is being tested, so a tilt of the spins away from that direction has no exchange field.", "The finest k-mesh has 11,664 points. The directions' energies are summed on it by tetrahedra, which have no smearing but converge more slowly with the k-mesh. The density, the spin and orbital moments and the elements' shares have a Gaussian smearing of 0.1 eV. The PAW data and the cutoff, of 561 eV, are the defaults of the DFT code."]}, "run_times": {"this_property": ["r²SCAN single point (5 atoms, 432 k-points, spin-polarised): 28 s on 4 vCPUs (Intel Xeon).", "NumPy and SciPy, dipolar sum over the spin density: 3 s on 4 vCPUs (Intel Xeon).", "r²SCAN single point with force-theorem magnetic anisotropy, continued from the converged state, 2 runs (5 atoms, 432 k-points, spin-polarised): 2.9 min (3,456-point k-mesh for the non-self-consistent bands) and 6.9 min (11,664-point k-mesh for the non-self-consistent bands) on 4 vCPUs (Intel Xeon).", "Together these used 41 vCPU-minutes."]}}